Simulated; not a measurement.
{"formula": "AuGa4Se7", "space_group": "Pmn2_1", "property": "Mössbauer parameters", "of": {"nucleus": "197Au"}, "method": {"name": "r²SCAN+rVV10", "program": "dft", "known_error": "Those of linear gold(I) were 11 to 38% too small, and those of square-planar gold(III) up to 1.9 mm/s off, most of all where the measured one is near zero."}, "notes": ["Spin–orbit coupling is left out, which can move the gradients at and beside Au. In our tests it moved some heavy elements' by next to nothing, and Bi's in Bi₂Se₃ by over half."], "structure": {"cell": {"a": 14.745, "b": 6.881, "c": 6.462}, "sites": [["Au", "2a", 0, 0.1532, 0], ["Ga", "4b", 0.1293, 0.6719, 0.1209], ["Ga", "4b", 0.2421, 0.8303, 0.6005], ["Se", "2a", 0, 0.8004, 0.9383], ["Se", "4b", 0.1115, 0.6592, 0.4833], ["Se", "4b", 0.1378, 0.3574, 0.9482], ["Se", "4b", 0.2361, 0.1649, 0.4781]], "relaxed_in": "r²SCAN+rVV10", "starting_structure": "a calculated one from the Alexandria database"}, "values": {"sites": {"Au": {"isomer_shift_mm_per_s": null, "quadrupole_splitting_mm_per_s": 3.95, "Vzz_1e21_V_per_m2": 34.7, "asymmetry": 0.67, "Vzz_axis": "along c"}}}, "ground_state": {"method": "r²SCAN+rVV10", "program": "dft", "energy_above_hull_meV_per_atom": 126, "magnetic_order": "none"}, "notes_on_the_results": {"notes": ["The parameters are for atoms at rest. Velocities are for the γ ray of 77.3 keV. The splitting has the sign of eQVzz, for the ground level's tabulated quadrupole moment Q of +547 mb (Stone, IAEA, INDC(NDS)-0833, 2021).", "At Au the isomer shift comes out as +0.30 mm/s.", "By Löwdin's projections in the DFT code, Au's d orbitals hold 9.69 electrons, and dxy + dx²−y² − (dxz + dyz)/2 − dz² is −0.14, with z along the axis of Vzz. These counts move charge from anions to cations, so they compare only between sites with like neighbours, and to about 0.03 electron. A positive imbalance makes Vzz more positive, but uneven p orbitals, which aren't counted, often outweigh it.", "The isomer shift is against a source in Pt, from the density at the nucleus by a straight line that is fitted to the measured shifts of 12 sites. It misses those by nearly a fifth of their range, so the shift isn't given as a value.", "The remaining notes are on the crystal's structure and ground state.", "The ground state's Fermi level lies about 0.3 eV below a gap of about 1.5 eV, with 2 holes between them for every 24 atoms."]}, "run_times": {"this_property": ["r²SCAN+rVV10 single point with electric field gradients (24 atoms, 294 k-points): 99 s on 16 vCPUs (Intel Xeon).", "r²SCAN+rVV10 single point with electric field gradients on a coarser k-mesh as a check (24 atoms, 144 k-points): 2.2 min on 4 vCPUs (Intel Xeon).", "r²SCAN+rVV10 single point (24 atoms, 144 k-points): 87 s on 16 vCPUs (Intel Xeon).", "Together these used 58 vCPU-minutes."]}}